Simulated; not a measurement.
{"formula": "BP", "crystal": "BP", "space_group": "F-43m", "property": "how much a point defect lowers the lattice thermal conductivity", "of": {"defect": "Li between the atoms", "charge": 1, "unpaired_electrons": 0, "masses_amu": {"Li": 6.9}, "1e20_per_cm3_as_percent_of_the_atoms": 0.12}, "series": ["Defects between the atoms in BP, at a charge of +1, as scatterers of heat", "Li between the atoms in BP, at each charge, as a scatterer of heat", "Li between the atoms in different crystals, at a charge of +1, as a scatterer of heat"], "method": {"programs": "VASP 6.6.1 for the forces, phono3py 4.13 for three-phonon scattering and the Boltzmann equation, FourPhonon 1.3 for four-phonon scattering, and our own scripts for the sum over the three lowest branches, isotope scattering (by Tamura's formula), relaxations, force constants and T-matrix", "steps": ["The defect's spin and starting structure were taken from a separate search of ours in VASP, among several structures. By that search's energies in r²SCAN, set against HSE06's band edges, this is its stable charge for Fermi levels from 0 to 1.91 eV above the valence-band top, in a gap of 1.96 eV.", "It was relaxed in r²SCAN in supercells of 64 and 216 sites, and from r²SCAN's structure in HSE06 and in PBEsol in 64, each at that method's own lattice constants, in a uniform background charge. Since one k-point can distort a defect in the small supercell, r²SCAN relaxed it there with 4 symmetric ones, and the force that one alone then leaves was taken out of the other two methods' relaxations. Its distances and stretching constants are given for the large supercell in r²SCAN, and for the small one in the other two.", "In each of those, force constants were calculated for the guest and its first neighbours, and for any far-moved or spin-bearing atoms and their neighbours, by moves of ±0.02 Å, with symmetry used for equivalent atoms. HSE06 and PBEsol take the change from the small supercell to the large one from r²SCAN. Further out, to about 9 Å, the change in the force constants comes from the defect's strain and the pure crystal's third-order constants.", "Each phonon's rate of scattering is the T-matrix's, which holds to all orders for one defect in an endless crystal (after Mingo and others, 2010). It's averaged over the defect's orientations, multiplied by the concentration, and added to the phonon's other rates. A rate that is given for a frequency is a weighted mean over the phonons within about 12% of it, each scaled to it as the fourth power (or within about 20% and as the square, for the pure crystal's). So near a sharp resonance it can be far from the rate at that very frequency. Mass and bonds interfere, so their separate parts don't add up to the whole. A resonance here is a frequency at which one scattering channel's phase shift rises through an odd multiple of π/2, where that channel scatters as strongly as it can. It may be sharp or very broad, and is counted only if the shift goes on by at least 0.1π before it falls back. The shifts are found with the crystal's spectrum smoothed over about 0.2% of its highest frequency, so a resonance that needs a sharper feature of that spectrum, such as a flat band's edge, isn't counted. In 200 tests on coarser grids of frequencies and wavevectors, 96% gave the same result within 3%. In the others the lowest resonance moved by up to 60%, or was found on only one grid.", "The pure crystal was relaxed in each method, at 0 K and with no thermal expansion. HSE06's was relaxed in r²SCAN with the hybrid's change in the forces and stress added, as found in a supercell of 64 atoms.", "Its harmonic force constants come from moving each atom by ±0.02 Å, in r²SCAN in a supercell of 216 atoms. HSE06's and PBEsol's are those, plus the method's own difference from r²SCAN in 64 atoms. Each supercell has one k-point, away from Γ, and a cutoff of 420 eV. The dipoles' long-range part has VASP's Born charges in PBEsol, and the electronic permittivity in r²SCAN from our DFT code.", "Its third- and fourth-order constants were fitted to the forces in small, randomly shaken supercells, in r²SCAN and in PBEsol. HSE06 has no fit of its own. It takes r²SCAN's, with the third order multiplied by 1.04, the ratio of the two methods' cubic forces in one shaken supercell.", "The conductivity is the lattice's alone, with three-phonon, four-phonon and natural isotope scattering, and is a mean over directions unless one is named. Relaxation times were summed over a mesh of 29,791 wavevectors, except in the three lowest branches, which our own script summed over 6,000 distinct ones that crowd towards Γ. There the three- and four-phonon rates are interpolated, with the three-phonon ones near Γ calculated on meshes two and four times as fine. For longer waves than were calculated, both are taken to fall as the square of the frequency. What the full solution of the Boltzmann equation adds to the relaxation times' result was taken from a mesh of 9,261 wavevectors, and the tunnelling between branches was added."], "known_error": "This method missed our pass mark against measurements at 300 K. For 11 impurities that give few free carriers, r²SCAN's added thermal resistivity is typically off by a factor of 1.6, either way, where the mark was 1.5. The worst three are off by 2.5 to 3, and the conductivity itself typically by 22%. Of 21 pairs of their samples that differ clearly, 15 are in the right order. A twelfth impurity gave no result. No interstitial is in that check. It's much worse for dopants that give free carriers. For five in Si, 3C-SiC and GaN, the measured added resistivity is typically four times r²SCAN's, and can be far more, probably because the carriers' own scattering is left out. So these values aren't those of a crystal with that many free carriers. The change in the force constants is cut off beyond the nearest atoms, in every method alike. Against r²SCAN's own forces for a frozen sound wave, on ten dopants, that put the bonds' part of the scattering off by about 10% in the middle of the acoustic band, and by a typical factor of 1.5 (2.7 at worst) at the lowest frequencies tested, either way. Against published calculations of 12 defects, r²SCAN's added resistivity is within 40% for nine. For three shallow dopants it's about two to four times smaller than theirs, which we haven't explained."}, "results": {"r²SCAN": {"mean_conductivity_at_300_K_without_free_carriers_W_per_m_K": {"pure": 452, "1e17 per cm³": 451, "1e18 per cm³": 450, "1e19 per cm³": 435, "1e20 per cm³": 350, "1e21 per cm³": 189}, "defects_per_cm3_that_lower_it_by": {"a tenth": 3.2e+19, "half": 5.8e+20}, "with_1e20_defects_per_cm3": {"fall_at_300_K_percent": 22, "added_thermal_resistivity_at_300_K_m_K_per_kW": 0.64, "conductivity_at_300_K_with_part_of_the_scattering_W_per_m_K": {"the change of the bonds alone, as if the guest had no mass": 357}, "other_conductivities_W_per_m_K": {"at 200 K": {"pure": 903, "with_defects": 626}, "at 400 K": {"pure": 297, "with_defects": 246}, "at 600 K": {"pure": 177, "with_defects": 156}, "with boundaries that limit free paths to 20 nm, at 300 K": {"pure": 34.1, "with_defects": 30.9}, "with boundaries that limit free paths to 100 nm, at 300 K": {"pure": 105, "with_defects": 85.0}, "with boundaries that limit free paths to 1000 nm, at 300 K": {"pure": 272, "with_defects": 204}}, "below_which_half_of_the_heat_is_carried_by_relaxation_times_at_300_K": {"frequency_THz": {"pure": 5.7}, "free_path_nm": {"pure": 540}}, "mean_scattering_rates_of_phonons_at_300_K_per_ns": {"1.5 THz": {"by_the_defects": 0.0077, "by_their_bonds_alone": 0.006, "in_the_pure_crystal": 2.3}, "2 THz": {"by_the_defects": 0.025, "by_their_bonds_alone": 0.019, "in_the_pure_crystal": 4.8}, "3 THz": {"by_the_defects": 0.13, "by_their_bonds_alone": 0.11, "in_the_pure_crystal": 7.2}, "4 THz": {"by_the_defects": 0.46, "by_their_bonds_alone": 0.37, "in_the_pure_crystal": 6.8}, "6 THz": {"by_the_defects": 3.7, "by_their_bonds_alone": 3.2, "in_the_pure_crystal": 15}, "8 THz": {"by_the_defects": 27, "by_their_bonds_alone": 25, "in_the_pure_crystal": 36}}}, "lowest_resonance": "none up to 12 THz, below which over 90% of the pure crystal's heat is carried", "the_guest's_neighbours": [{"to": "4 B", "distance_Å": 2.02, "stretching_constant_eV_per_Å2": 4.3}, {"to": "6 P", "distance_Å": 2.32, "stretching_constant_eV_per_Å2": 3.2}], "principal_stiffnesses_against_moving_that_atom_alone_eV_per_Å2": {"Li": [10.2, 10.2, 10.2]}}, "HSE06": {"mean_conductivity_at_300_K_without_free_carriers_W_per_m_K": {"pure": 513, "1e17 per cm³": 513, "1e18 per cm³": 511, "1e19 per cm³": 492, "1e20 per cm³": 388, "1e21 per cm³": 205}, "defects_per_cm3_that_lower_it_by": {"a tenth": 2.8e+19, "half": 5.1e+20}, "with_1e20_defects_per_cm3": {"fall_at_300_K_percent": 24, "added_thermal_resistivity_at_300_K_m_K_per_kW": 0.63, "conductivity_at_300_K_with_part_of_the_scattering_W_per_m_K": {"the change of the bonds alone, as if the guest had no mass": 396}, "other_conductivities_W_per_m_K": {"at 200 K": {"pure": 1010, "with_defects": 685}, "at 400 K": {"pure": 339, "with_defects": 274}, "at 600 K": {"pure": 202, "with_defects": 175}, "with boundaries that limit free paths to 20 nm, at 300 K": {"pure": 35.3, "with_defects": 32.0}, "with boundaries that limit free paths to 100 nm, at 300 K": {"pure": 112, "with_defects": 89.9}, "with boundaries that limit free paths to 1000 nm, at 300 K": {"pure": 305, "with_defects": 223}}, "below_which_half_of_the_heat_is_carried_by_relaxation_times_at_300_K": {"frequency_THz": {"pure": 5.9}, "free_path_nm": {"pure": 550}}, "mean_scattering_rates_of_phonons_at_300_K_per_ns": {"1.5 THz": {"by_the_defects": 0.0072, "by_their_bonds_alone": 0.0056, "in_the_pure_crystal": 2.2}, "2 THz": {"by_the_defects": 0.023, "by_their_bonds_alone": 0.018, "in_the_pure_crystal": 4.2}, "3 THz": {"by_the_defects": 0.13, "by_their_bonds_alone": 0.1, "in_the_pure_crystal": 6.2}, "4 THz": {"by_the_defects": 0.44, "by_their_bonds_alone": 0.35, "in_the_pure_crystal": 6.6}, "6 THz": {"by_the_defects": 3.7, "by_their_bonds_alone": 3.2, "in_the_pure_crystal": 12}, "8 THz": {"by_the_defects": 27, "by_their_bonds_alone": 25, "in_the_pure_crystal": 32}}}, "lowest_resonance": "none up to 12 THz, below which over 90% of the pure crystal's heat is carried", "the_guest's_neighbours": [{"to": "4 B", "distance_Å": 2.01, "stretching_constant_eV_per_Å2": 4.3}, {"to": "6 P", "distance_Å": 2.31, "stretching_constant_eV_per_Å2": 3.3}], "principal_stiffnesses_against_moving_that_atom_alone_eV_per_Å2": {"Li": [10.2, 10.2, 10.2]}}, "PBEsol": {"mean_conductivity_at_300_K_without_free_carriers_W_per_m_K": {"pure": 475, "1e17 per cm³": 475, "1e18 per cm³": 473, "1e19 per cm³": 456, "1e20 per cm³": 360, "1e21 per cm³": 189}, "defects_per_cm3_that_lower_it_by": {"a tenth": 2.8e+19, "half": 5e+20}, "with_1e20_defects_per_cm3": {"fall_at_300_K_percent": 24, "added_thermal_resistivity_at_300_K_m_K_per_kW": 0.67, "conductivity_at_300_K_with_part_of_the_scattering_W_per_m_K": {"the change of the bonds alone, as if the guest had no mass": 367}, "other_conductivities_W_per_m_K": {"at 200 K": {"pure": 938, "with_defects": 634}, "at 400 K": {"pure": 314, "with_defects": 254}, "at 600 K": {"pure": 187, "with_defects": 162}, "with boundaries that limit free paths to 20 nm, at 300 K": {"pure": 33.5, "with_defects": 30.2}, "with boundaries that limit free paths to 100 nm, at 300 K": {"pure": 104, "with_defects": 83.3}, "with boundaries that limit free paths to 1000 nm, at 300 K": {"pure": 280, "with_defects": 205}}, "below_which_half_of_the_heat_is_carried_by_relaxation_times_at_300_K": {"frequency_THz": {"pure": 5.5}, "free_path_nm": {"pure": 600}}, "mean_scattering_rates_of_phonons_at_300_K_per_ns": {"1.5 THz": {"by_the_defects": 0.0093, "by_their_bonds_alone": 0.0074, "in_the_pure_crystal": 2.5}, "2 THz": {"by_the_defects": 0.03, "by_their_bonds_alone": 0.024, "in_the_pure_crystal": 4.5}, "3 THz": {"by_the_defects": 0.16, "by_their_bonds_alone": 0.13, "in_the_pure_crystal": 5.9}, "4 THz": {"by_the_defects": 0.58, "by_their_bonds_alone": 0.47, "in_the_pure_crystal": 6.4}, "6 THz": {"by_the_defects": 6.0, "by_their_bonds_alone": 5.3, "in_the_pure_crystal": 13}, "8 THz": {"by_the_defects": 32, "by_their_bonds_alone": 31, "in_the_pure_crystal": 41}}}, "lowest_resonance": "none up to 12 THz, below which over 90% of the pure crystal's heat is carried", "the_guest's_neighbours": [{"to": "4 B", "distance_Å": 2.01, "stretching_constant_eV_per_Å2": 4.2}, {"to": "6 P", "distance_Å": 2.31, "stretching_constant_eV_per_Å2": 3.2}], "principal_stiffnesses_against_moving_that_atom_alone_eV_per_Å2": {"Li": [10.0, 10.0, 10.0]}}}, "agreement": "At 300 K, 1e20 of these defects per cm³ lower the mean conductivity by 22% in r²SCAN, 24% in HSE06 and 24% in PBEsol. So the methods agree closely on the added resistivity, whose largest value is 1.07 times the smallest. None of them has a resonance in the range that was searched.", "structure": {"host": {"cell_in_Å": {"r²SCAN": {"a": 4.532}, "HSE06": {"a": 4.516}, "PBEsol": {"a": 4.521}}, "sites_in_r²SCAN": [["B", "4a", 0.0, 0.0, 0.0], ["P", "4c", 0.25, 0.25, 0.25]], "starting_structure": "a measured one from the Crystallography Open Database"}, "the_guest's_place_in_r²SCAN_as_fractions_of_the_cell": [0.25, 0.25, 0.75], "nearby_atoms_in_r²SCAN_in_Å_from_the_guest_with_x_along_a_and_y_in_the_plane_of_a_and_b": [["Li", 0.0, 0.0, 0.0], ["B", -1.16, -1.16, 1.16], ["B", 1.16, 1.16, 1.16], ["B", -1.16, 1.16, -1.16], ["B", 1.16, -1.16, -1.16], ["P", 0.0, 0.0, 2.32], ["P", -2.32, 0.0, 0.0], ["P", 0.0, 2.32, 0.0], ["P", 0.0, -2.32, 0.0], ["P", 2.32, 0.0, 0.0], ["P", 0.0, 0.0, -2.32]]}, "notes": {"on all the methods": ["These values are for this defect alone, spread at random, with no clusters or precipitates. The higher concentrations may be far more than the crystal can dissolve.", "A charged defect comes with free carriers or with other defects that balance its charge, and their own scattering is left out, as is any heat that carriers conduct. For a shallow dopant, the free carriers can scatter more than the dopant does.", "Spin–orbit coupling is left out.", "In r²SCAN, the added resistivity at 1e20 per cm³ changes by 0.11% without the finest mesh of wavevectors, by relaxation times.", "The pure crystal's own force constants and scattering rates were calculated once beforehand, in 77 core-hours, which the runs below leave out.", "VASP prints its BRMIX warning once in a charged cell's first, rough run, since that starts from neutral atoms' density. That one is harmless."]}, "run_times": ["r²SCAN relaxation in VASP (65 atoms): 172 s on 32 vCPUs (Intel Xeon).", "r²SCAN relaxation in VASP, 2 runs (65 to 217 atoms): 33 to 518 s each on 16 vCPUs (AMD EPYC, Intel Xeon).", "r²SCAN force constants in VASP, 4 runs (65 to 217 atoms): 342 to 1,398 s each on 16 vCPUs (AMD EPYC).", "the change in the force constants, and the supercell's stability, 4 runs: 2 s each on 4 vCPUs (AMD EPYC, Intel Xeon).", "the T-matrix, and the Boltzmann equation in phono3py, 3 runs: 272 to 419 s each on 16 vCPUs (AMD EPYC, Intel Xeon).", "the scattering's phase shifts, for any resonances, 3 runs: 56 to 72 s each on 16 vCPUs (AMD EPYC, Intel Xeon).", "HSE06 relaxation in VASP (65 atoms): 99 s on 16 vCPUs (Intel Xeon).", "HSE06 force constants in VASP (65 atoms): 987 s on 16 vCPUs (AMD EPYC).", "PBEsol relaxation in VASP (65 atoms): 29 s on 16 vCPUs (Intel Xeon).", "PBEsol force constants in VASP (65 atoms): 118 s on 16 vCPUs (AMD EPYC)."]}